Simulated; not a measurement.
{"formula": "Sr2BiGaS5", "space_group": "Cmc2_1", "property": "orbital make-up of the electronic states", "method": {"name": "r²SCAN+rVV10, with Löwdin's projections of the states", "program": "our DFT code", "known_error": "In our tests on 61 crystals, our DFT code and VASP agreed within 0.05 eV on a centre and 1 point on a share nine times in ten, but another choice of orbitals often changes a share by 10 to 60% of itself, and typically moves a centre by 0.1 eV, or by 0.3 for an early metal's d and 0.7 for a metal's p."}, "notes": ["Our DFT code projects the states on free atoms' orbitals, made orthogonal by Löwdin's method, and our own script averages over energy, so counts and shares are approximate.", "A shell's centre is the mean energy of the middle 80% of its filled states, over all its element's atoms, and its marks are the means around their 10% and 90% points. Its count includes its share of the bonds, so a formally empty shell has one too.", "Energies are from the valence-band top, and states are counted down to −17 eV. A shell may have gaps between its marks, so its centre is a mean and needn't be a level. Weight in a distant band can pull a mark far out, and the centre too.", "The shares of the highest filled and the lowest empty state are means over any states that are degenerate with them. Those within 0.3 eV can differ, since a flatter band nearby can outweigh that state.", "The rest of the states lies in shells that aren't named, such as most elements' outer s, or in no orbital, as between the atoms. Most metals' empty p shells aren't projected on, so their neighbours' counts and shares take in part of that weight.", "The empty d shell of Sr is projected on for the shares, and not for the counts.", "The d shell of Sr is wide enough to take in part of the neighbours' states, so its weight in the filled states can be too high.", "These states are calculated without spin–orbit coupling, which would split Bi 6p."], "caution": "The crystal's structure or ground state is in some doubt; see the notes after the results.", "structure": {"cell": {"a": 3.958, "b": 17.678, "c": 12.447}, "sites": [["Sr", "4a", 0, 0.1125, 0], ["Sr", "4a", 0, 0.1258, 0.3531], ["Bi", "4a", 0, 0.2044, 0.6498], ["Ga", "4a", 0, 0.4492, 0.2617], ["S", "4a", 0, 0.0275, 0.6642], ["S", "4a", 0, 0.2875, 0.9975], ["S", "4a", 0, 0.3242, 0.3153], ["S", "4a", 0, 0.3506, 0.6747], ["S", "4a", 0, 0.4922, 0.9203]], "relaxed_in": "r²SCAN+rVV10", "starting_structure": "a calculated one from the Alexandria database"}, "values": {"filled_shells": {"Bi 6s": {"electrons_per_atom": 2.0, "centre_eV": -9.7, "lower_mark_eV": -13.4, "upper_mark_eV": -2.0}, "Bi 6p": {"electrons_per_atom": 2.2, "centre_eV": null, "lower_mark_eV": null, "upper_mark_eV": -2.0}, "Ga 4s": {"electrons_per_atom": 1.0, "centre_eV": -7.6, "lower_mark_eV": -13.2, "upper_mark_eV": -4.8}, "Ga 4p": {"electrons_per_atom": 1.8, "centre_eV": null, "lower_mark_eV": null, "upper_mark_eV": -2.1}, "S 3p": {"electrons_per_atom": 5.0, "centre_eV": -2.1, "lower_mark_eV": -4.4, "upper_mark_eV": -0.8}}, "shares_within_0.3_eV_of_the_valence_band_top_percent": {"S 3p": 79, "Bi 6s": 11, "Sr 4d": 4, "Bi 6p": 2, "Ga 4p": 1, "Ga 4s": 1, "the rest": 2}, "shares_within_0.3_eV_of_the_conduction_band_bottom_percent": {"Ga 4s": 31, "Ga 4p": 20, "S 3p": 17, "Bi 6p": 9, "Sr 4d": 5, "the rest": 18}, "shares_of_the_highest_filled_state_percent": {"S 3p": 79, "Bi 6s": 13, "Sr 4d": 2, "Bi 6p": 2, "Ga 4p": 2, "the rest": 2}, "shares_of_the_lowest_empty_state_percent": {"Ga 4s": 35, "Ga 4p": 20, "S 3p": 15, "Bi 6p": 6, "Sr 4d": 5, "the rest": 19}}, "ground_state": {"method": "r²SCAN+rVV10", "program": "our DFT code", "energy_above_hull_meV_per_atom": 4, "magnetic_order": "none"}, "notes_on_the_results": {"notes": ["Part of Bi 6p lies far down, among the s bands, which pull its lower mark down to −12.1 eV, and can pull its centre too, which comes out at −4.34 eV, so neither is given as a value.", "Part of Ga 4p lies far down, among the s bands, which pull its lower mark down to −12.8 eV, and can pull its centre too, which comes out at −6.38 eV, so neither is given as a value.", "The remaining notes are on the crystal's structure and ground state.", "Spin–orbit coupling narrows the gap in r²SCAN+rVV10 little, if at all. In our tests on such compounds of Pb, Bi or Po, that gap was typically 20 to 30% narrower than HSE06's, which may itself be too wide."]}, "run_times": {"this_property": ["Our DFT code, r²SCAN+rVV10 single point with density of states, 2 runs (18 atoms, 147 k-points, 980-point k-mesh for the density of states): 1.7 to 1.9 min each on 16 vCPUs (AMD EPYC).", "Of these, the runs added for the analysis of the shells (methods run: r²SCAN+rVV10) used 27 vCPU-minutes.", "Of these, the runs added for the analysis of the band edges (methods run: r²SCAN+rVV10) used 30 vCPU-minutes.", "A calculation may also rest on runs that weren't added for it."]}}